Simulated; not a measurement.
{"formula": "Y3NiGa2", "space_group": "Pnma", "property": "relaxed structure and formation energy", "method": {"name": "r²SCAN", "program": "dft", "known_error": "On alloys and other crystals with few anions or none in our tests, it missed measured formation enthalpies by 0.05 eV per atom and volumes by 1.5% on average. Its competing phases and elements may have used any of our builds. Put on one zero, their energies agreed within 0.13 meV per atom in nine of ten, but about one magnetic run in fifty ended in another state."}, "notes": ["A learned potential took the relaxation's first steps, and DFT finished it. No distortion of lower symmetry was looked for, except any that an order of spins or orbitals brings, so the crystal may be unstable against one.", "The hull is built from a list of measured and predicted phases of these elements, in the same method. Most of those were relaxed by a learned potential and then loosely by DFT, which in a few left the potential's cell as it was.", "In our tests the cohesive energies of 22 transition metals missed by 0.4 eV per atom on average, and a compound carries its elements' errors in proportion.", "The states at the Fermi level are averaged over about 0.1 eV.", "A label such as Y1 counts that element's sites, in the structure's order.", "The formation energy is relative to hcp Y (ferromagnetic in r²SCAN, unlike the real metal; the moments lower that metal by about 40 meV per Y atom), ferromagnetic fcc Ni and α-Ga.", "Our list of phases has no other structure of this formula, so none was compared."], "caution": "Some of these results are doubtful; see the notes after them.", "values": {"formation_energy_eV_per_atom": -0.611, "energy_above_hull_meV_per_atom": 23, "cohesive_energy_eV_per_atom": 4.39, "band_gap_eV": 0.0, "states_at_fermi_level_per_eV_per_atom": 0.78, "unenhanced_sommerfeld_coefficient_mJ_per_K2_per_mol_of_atoms": 1.84, "density_g_per_cm3": 5.63, "volume_Å3_per_atom": 22.84, "magnetic_order": "ferrimagnetic", "kind_of_order_is_decided_in_this_method": false, "net_moment_μB_per_formula_unit": 0.34, "dimensions_of_bonding": 3, "is_polar": false, "nearest_neighbours_Å": {"Ni–Ga": 2.51, "Y–Ni": 2.88}, "neighbours": {"Y1": "1 Ni at 2.89 Å and 5 Ga (2 at 2.96, 2 at 3.05 and 1 at 3.23 Å)", "Y2": "2 Ni at 2.88 Å, 5 Ga at 2.98 to 3.49 Å and 3 Y (1 at 3.40 and 2 at 3.65 Å)", "Y3": "3 Ni (1 at 2.88 and 2 at 2.94 Å), 5 Ga (1 at 2.99, 2 at 3.00 and 2 at 3.11 Å) and 5 Y (1 at 3.40, 2 at 3.65 and 2 at 3.73 Å)", "Ni": "3 Ga (1 at 2.51 and 2 at 2.55 Å) and 6 Y (3 at 2.88, 1 at 2.89 and 2 at 2.94 Å)", "Ga1": "1 Ni at 2.51 Å and 8 Y at 3.05 to 3.49 Å", "Ga2": "2 Ni at 2.55 Å (113° apart) and 7 Y at 2.96 to 3.13 Å"}, "shortest_distances_of_other_pairs_Å": {"Ga–Ga": 4.0}, "lowest_mixture_of_other_formulas": [{"formula": "YGa", "space_group": "Cmcm", "share_of_atoms": 0.667, "formation_energy_eV_per_atom": -0.764, "structure_is_from": "the Materials Project"}, {"formula": "YNi", "space_group": "Pnma", "share_of_atoms": 0.333, "formation_energy_eV_per_atom": -0.374, "structure_is_from": "the Materials Project"}], "energy_above_that_mixture_meV_per_atom": 23}, "structure": {"cell": {"a": 11.619, "b": 4.243, "c": 11.119}, "sites": [["Y", "4c", 0.0515, 0.25, 0.1313], ["Y", "4c", 0.2231, 0.25, 0.806], ["Y", "4c", 0.3822, 0.25, 0.0622], ["Ni", "4c", 0.1242, 0.25, 0.3797], ["Ga", "4c", 0.3051, 0.25, 0.5038], ["Ga", "4c", 0.4795, 0.25, 0.8135]], "relaxed_in": "r²SCAN", "before_relaxation": {"source": "a calculated one from the Alexandria database", "space_group": "Pnma", "cell": {"a": 11.647, "b": 4.279, "c": 11.103}, "sites": [["Y", "4c", 0.0507, 0.25, 0.1304], ["Y", "4c", 0.2233, 0.25, 0.8054], ["Y", "4c", 0.3818, 0.25, 0.0627], ["Ni", "4c", 0.1245, 0.25, 0.3792], ["Ga", "4c", 0.3068, 0.25, 0.5054], ["Ga", "4c", 0.4805, 0.25, 0.8127]]}}, "notes_on_the_results": {"notes": ["The relaxed crystal is itself among the listed phases, one from Alexandria.", "The magnetic order is undecided, since a rougher run with opposed spins, which are slight within the atomic spheres, ended near or below parallel spins and wasn't followed up. DFT often gives a metal weak moments that the real one lacks, so this one's may not be real."]}, "run_times": {"relaxation_and_ground_state": ["The learned potential PET-OMat, first guess at the structure, which DFT may not use (24 atoms): 7 s on 4 vCPUs (AMD EPYC).", "r²SCAN single point (24 atoms, 20 k-points, spin-polarised): 1.9 min on 4 vCPUs (Intel Xeon).", "r²SCAN single point, 15 runs: from 16 s (24 atoms, 72 k-points, light settings) to 2.2 min (48 atoms, 45 k-points, spin-polarised, light settings) on 16 vCPUs (Intel Xeon), summing to 17 min.", "r²SCAN relaxation, 2 runs (24 atoms, 84 k-points, 5 steps): 64 s and 90 s (spin-polarised) on 16 vCPUs (Intel Xeon).", "r²SCAN single point with band energies (24 atoms, 162 k-points, bands at 94 k-points, spin-polarised): 3.6 min on 16 vCPUs (Intel Xeon).", "Together these used 6.4 vCPU-hours."]}}